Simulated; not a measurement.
{"formula": "NaMn2Cl6", "space_group": "C2/m", "property": "band gap", "method": {"name": "HSE06, without phonons or spin–orbit coupling", "program": "dft", "known_error": "We have no test on such magnets, and in our tests on 44 magnetic insulators of 3d metals HSE06 missed the measured gap by 0.7 eV on average."}, "notes": ["The least direct gap is taken within one spin.", "HSE06's band edges were sought on its k-mesh, at points where the ground state's bands lie at or near their edges, and where its own levels pointed to a narrower gap. So a place that symmetry doesn't fix is usually taken from those bands, and is only rough.", "HSE06 can hold up moments and open a false gap in a compound that is really a metal, as many with one d electron or a mixed valence are.", "Coordinates of k are in the reciprocal axes of the conventional cell.", "The remaining notes are on the crystal's structure and ground state.", "r²SCAN+U can choose the wrong magnetic order, or give one to a crystal that really has none."], "structure": {"cell": {"a": 6.557, "b": 10.718, "c": 6.13, "beta": 92.51}, "sites": [["Na", "2a", 0, 0, 0], ["Mn", "4h", 0, 0.3273, 0.5], ["Cl", "4i", 0.3654, 0, 0.2759], ["Cl", "8j", 0.1773, 0.1803, 0.7301]], "relaxed_in": "r²SCAN+U (U = 1.7 eV on Mn)", "starting_structure": "a calculated one from the Alexandria database"}, "values": {"band_gap_eV": 0.46, "gap_type": "indirect", "valence_top_at": "zone-boundary point k = (0, 0, 0.5)", "conduction_bottom_at": "near k = (0, 0.7, 0.49)", "least_direct_gap_eV": 0.63, "least_direct_gap_at": "zone-boundary point k = (0.5, 0.5, 0)", "sizes_of_the_largest_moments_within_atomic_spheres_μB": {"Mn": 4.17}}, "ground_state": {"method": "r²SCAN+U", "program": "dft", "energy_above_hull_meV_per_atom": 5, "band_gap_eV": 0.1, "magnetic_order": "ferromagnetic"}, "notes_on_the_results": {"notes": ["Both edges belong to the majority spin.", "The remaining notes are on the crystal's structure and ground state.", "The crystal's relaxation began in space group P-31m with 9 atoms in the primitive cell, and didn't keep that symmetry."]}, "run_times": {"this_property": ["HSE06 single point with band energies, 3 runs (9 atoms, 36 k-points, bands at 7 k-points, spin-polarised): 13 to 40 s each on 16 vCPUs, summing to 76 s.", "PBEsol+U single point, 2 runs (9 atoms, 12 k-points, spin-polarised): 4 to 5 s each on 4 vCPUs (AMD EPYC).", "PBEsol+U search for the lowest filling of the orbitals (9 atoms, 12 k-points, spin-polarised, light settings): 4 s on 4 vCPUs (AMD EPYC).", "Together these used 21 vCPU-minutes."]}}